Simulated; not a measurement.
{"formula": "Ca6SnO8", "space_group": "Fm-3m", "property": "Seebeck coefficient against doping and temperature", "of": {"carriers": "electrons"}, "method": {"name": "Boltzmann equation at a constant relaxation time, on r²SCAN's bands with spin–orbit coupling", "program": "The DFT code and BoltzTraP2 26.3.1"}, "notes": ["BoltzTraP2 interpolated the bands from 57 k-points that symmetry leaves distinct, and misses further points near the edges by about 2 meV.", "Each mass is that of one parabolic band with as many electrons and the same conductivity or Seebeck coefficient.", "While one sign of carrier conducts, the coefficient depends on how the relaxation time changes with energy, and not on its length. The second set of values has scattering in proportion to the density of states, which in doped crystals missed measurements by more, nearly always falling short, and sometimes had the wrong sign.", "The highest power factor is sought among the dopings of 10¹⁷ to 10²¹ per cm³ that give the coefficient the carriers' own sign, and leave the Fermi level within 0.5 eV of the gap.", "Doping only moves the Fermi level in the static crystal's bands, which is crude at 10²¹ per cm³. Phonon drag and polarons are left out, and whether the crystal can be so doped or so heated isn't calculated.", "The remaining notes are on the crystal's structure and ground state.", "The gap in r²SCAN is typically 20 to 30% too narrow, by our tests."], "caution": "Some of these results are doubtful; see the notes after them.", "structure": {"cell": {"a": 9.521}, "sites": [["Ca", "24d", 0, 0.25, 0.25], ["Sn", "4a", 0, 0, 0], ["O", "8c", 0.25, 0.25, 0.25], ["O", "24e", 0.2208, 0, 0]], "relaxed_in": "r²SCAN", "starting_structure": "a calculated one, made by putting other elements into a structure from the Materials Project or the Crystallography Open Database and relaxing it with the learned potential PET-OMat"}, "values": {"net_doping_per_cm3": [1e+18, 1e+19, 1e+20, 1e+21], "seebeck_coefficient_microvolt_per_K": {"300 K": [-382, -193, -59, null], "600 K": [-472, -277, -109, null], "900 K": [-526, -329, -149, null]}, "seebeck_coefficient_with_scattering_by_density_of_states_microvolt_per_K": {"300 K": [-332, -151, -37, null], "600 K": [-423, -230, -74, null], "900 K": [-475, -280, -106, null]}, "conductivity_over_relaxation_time_1e18_per_ohm_m_s": {"300 K": [0.066, 0.66, 6.2, null], "600 K": [0.064, 0.64, 6.1, null], "900 K": [0.062, 0.62, 6.0, null]}, "fermi_level_above_the_conduction_band_bottom_eV": {"300 K": [-0.05, 0.02, 0.18, null], "600 K": [-0.15, -0.03, 0.17, null], "900 K": [-0.28, -0.1, 0.14, null]}, "conductivity_mass_in_electron_masses": {"300 K": [0.43, 0.43, 0.45, null], "600 K": [0.44, 0.44, 0.46, null], "900 K": [0.45, 0.46, 0.47, null]}, "seebeck_mass_in_electron_masses": {"300 K": [0.42, 0.42, 0.43, null], "600 K": [0.42, 0.42, 0.43, null], "900 K": [0.43, 0.43, 0.43, null]}, "highest_power_factor_over_relaxation_time_1e10_W_per_m_K2_s": {"300 K": 2.7, "600 K": 7.4, "900 K": 13}, "doping_at_that_power_factor_per_cm3": {"300 K": 2e+19, "600 K": 7e+19, "900 K": 1e+20}, "seebeck_coefficient_at_that_power_factor_microvolt_per_K": {"300 K": -131, "600 K": -135, "900 K": -134}, "gap_of_these_bands_eV": 3.88}, "ground_state": {"method": "r²SCAN", "program": "dft", "energy_above_hull_meV_per_atom": 14, "magnetic_order": "none"}, "notes_on_the_results": {"notes": ["The bands have a gap of 3.88 eV, against a gap of 3.89 eV without spin–orbit coupling.", "Within 0.3 eV of their bottom, the conduction bands have minima at Γ (one valley).", "A null Seebeck coefficient at one doping is where the Fermi level would lie over 0.5 eV beyond the gap, which wasn't calculated."], "on_the_method": {"known_error": "In our only tests with gaps over 1 eV in r²SCAN, on three oxides and TiCoSb, whose gaps reach 2.2 eV, it fell short of all 14 measured coefficients, typically by a third."}}, "run_times": {"this_property": ["r²SCAN+SOC single point with band energies, 3 runs (15 atoms, 4×4×4 k-mesh): from 9 s (bands at 10 k-points) to 52 s (bands at 59 k-points) on 16 vCPUs (Intel Xeon), summing to 85 s.", "BoltzTraP2, band interpolation and Boltzmann transport (15 atoms, 18 bands, 57 irreducible k-points): 9 s on 4 vCPUs (AMD EPYC).", "BoltzTraP2, band interpolation and search for valleys (15 atoms, 18 bands, 57 irreducible k-points): 3 s on 4 vCPUs (AMD EPYC).", "Together these used 23 vCPU-minutes."]}}